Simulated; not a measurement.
{"formula": "Zn4Ga4Al", "space_group": "I4/mmm", "property": "Bader charges", "method": {"name": "r²SCAN, with Bader's analysis of the density", "program": "our DFT code", "known_error": "In our tests on over 100 crystals, our DFT code's and VASP's mean charges of an element differed by 0.01 e in the median, and by about 0.3 e at most, in perchlorates, where our DFT code's match a calculation with all the electrons."}, "notes": ["A Bader charge is not an oxidation state: in a salt it's usually smaller, and in an alloy it also counts how the atoms share the space.", "Our own script averages the atoms' charges, and gives any maximum of the density on a bond between two like atoms of a non-metal or metalloid to those atoms.", "Electrons between the atoms, as in an electride, count as an atom's unless the density has a maximum there."], "values": {"mean_charges_e": {"Zn": 0.02, "Ga": -0.21, "Al": 0.74}, "mean_basin_volumes_Å3": {"Zn": 14.9, "Ga": 17.5, "Al": 13.3}}, "structure": {"cell": {"a": 8.552, "c": 3.906}, "sites": [["Zn", "8i", 0.341, 0, 0], ["Ga", "8h", 0.3322, 0.3322, 0], ["Al", "2a", 0, 0, 0]], "relaxed_in": "r²SCAN", "starting_structure": "a calculated one from the Alexandria database"}, "ground_state": {"method": "r²SCAN", "program": "our DFT code", "energy_above_hull_meV_per_atom": 95, "magnetic_order": "none"}, "run_times": {"this_property": ["Our DFT code, r²SCAN single point with Bader charges (9 atoms, 648 k-points): 17 s on 4 vCPUs (AMD EPYC)."]}}